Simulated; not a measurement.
{"formula": "N4I", "space_group": "Pna2_1", "property": "relaxed structure and formation energy", "method": {"name": "r²SCAN+rVV10", "program": "dft", "known_error": "On crystals of molecules or chains in our tests, it missed measured formation enthalpies by 0.07 eV per atom and volumes by 3% on average. Its competing phases and elements may have used any of our builds. Put on one zero, their energies agreed within 0.13 meV per atom in nine of ten, but about one magnetic run in fifty ended in another state."}, "notes": ["The values with spin–orbit coupling rest on a further run, with no atom moved. All the others leave it out.", "The hull is built from a list of measured and predicted phases of these elements, in the same method. Most of those were relaxed by a learned potential and then loosely by DFT, which in a few left the potential's cell as it was.", "A label such as N1 counts that element's sites, in the structure's order.", "Our list of phases has no other structure of this formula, so none was compared."], "caution": "Some of these results are doubtful; see the notes after them.", "values": {"formation_energy_eV_per_atom": -0.006, "energy_above_hull_meV_per_atom": 31, "cohesive_energy_eV_per_atom": 4.13, "band_gap_eV": 0.0, "states_at_fermi_level_per_eV_per_atom": 0.05, "unenhanced_sommerfeld_coefficient_mJ_per_K2_per_mol_of_atoms": 0.11, "density_g_per_cm3": 2.32, "volume_Å3_per_atom": 26.2, "magnetic_order": "none", "formation_energy_with_spin_orbit_eV_per_atom": -0.007, "band_gap_with_spin_orbit_eV": 0.0, "states_at_fermi_level_with_spin_orbit_per_eV_per_atom": 0.05, "dimensions_of_bonding": 1, "is_polar": true, "nearest_neighbours_Å": {"N–N": 1.09, "I–I": 2.92}, "neighbours": {"N1": "1 N at 1.09 Å", "N2": "1 N at 1.09 Å", "N3": "1 N at 1.09 Å", "N4": "1 N at 1.09 Å", "I": "2 I at 2.92 Å (145° apart)"}, "lowest_mixture_of_other_formulas": [{"formula": "N2", "space_group": "P4_2/mnm", "share_of_atoms": 0.8, "formation_energy_eV_per_atom": -0.047, "structure_is_from": "the Materials Project"}, {"formula": "I2", "share_of_atoms": 0.2}], "energy_above_that_mixture_meV_per_atom": 31}, "structure": {"cell": {"a": 7.967, "b": 11.809, "c": 5.571}, "sites": [["N", "4a", 0.04, 0.0833, -0.0089], ["N", "4a", 0.1028, 0.1289, 0.1364], ["N", "4a", 0.1897, 0.8088, 0.0003], ["N", "4a", 0.2902, 0.263, 0.6686], ["I", "4a", 0.0404, 0.4755, 0.0586]], "relaxed_in": "r²SCAN+rVV10", "before_relaxation": {"source": "a calculated one from the Alexandria database", "space_group": "Pna2_1", "cell": {"a": 9.442, "b": 12.708, "c": 5.609}, "sites": [["N", "4a", 0.018, 0.0831, 0.0003], ["N", "4a", 0.1074, 0.1329, 0.0633], ["N", "4a", 0.1495, 0.7802, 0], ["N", "4a", 0.2424, 0.279, 0.5794], ["I", "4a", 0.0211, 0.4695, 0.0291]]}}, "notes_on_the_results": {"notes": ["DFT reaches this structure both by itself and after a learned potential has taken the relaxation's first steps. No distortion of lower symmetry was looked for, except any that an order of spins or orbitals brings, so the crystal may be unstable against one.", "The states at the Fermi level are averaged over about 0.1 eV. Its bands overlap so little that this average may be what gives it most of them, so they and the Sommerfeld coefficient are only rough.", "The crystal's relaxation moved far from the starting structure.", "The strongest bonds, judged by their lengths, form chains and separate N₂ groups, and the shortest contact between those is N–N at 3.17 Å. That joins two of one kind of part, and not parts of different kinds.", "The formation energy is relative to N₂ molecules and solid I₂.", "Weak moments appear on a coarse mesh of k-points, but the finest leaves only a net 0.27 μB in its cell of 20 atoms, which counts as a trace.", "Any gap is under 0.05 eV, as the valence and conduction bands touch or nearly do.", "With spin–orbit coupling it has no gap, as the valence and conduction bands touch. Without it there is none, as they touch.", "Its bands, in r²SCAN+rVV10, touch or overlap only slightly, and that functional can close a real gap."]}, "run_times": {"relaxation_and_ground_state": ["The learned potential PET-MAD, first guess at the structure, which DFT may not use (20 atoms): 26 s on 4 vCPUs (AMD EPYC).", "r²SCAN+rVV10 single point, 2 runs (20 atoms, 16 k-points, spin-polarised): 49 to 51 s each on 4 vCPUs (Intel Xeon).", "r²SCAN+rVV10 single point, 4 runs (20 atoms, 105 k-points, light settings): from 9 s to 33 s (spin-polarised) on 16 vCPUs (Intel Xeon), summing to 89 s.", "r²SCAN+rVV10 relaxation, 8 runs (20 atoms): from 10 s (12 k-points, 5 steps) to 2.5 min (80 k-points, spin-polarised, 2 steps) on 16 vCPUs (Intel Xeon), summing to 9.7 min.", "r²SCAN+rVV10 single point with band energies, 2 runs (20 atoms, 96 k-points): 16 s (bands at 8 k-points) and 44 s (bands at 84 k-points) on 16 vCPUs (Intel Xeon).", "r²SCAN+rVV10 single point with density of states (20 atoms, 54 k-points, 432-point k-mesh for the density of states): 33 s on 16 vCPUs (Intel Xeon).", "r²SCAN+rVV10+SOC single point with density of states (20 atoms, 54 k-points, 432-point k-mesh for the density of states): 12 min on 16 vCPUs (Intel Xeon).", "r²SCAN+rVV10+SOC single point with band energies (20 atoms, 54 k-points, bands at 11 k-points): 46 s on 16 vCPUs (Intel Xeon).", "Together these used 6.9 vCPU-hours."]}}